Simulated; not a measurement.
{"formula": "Sn", "space_group": "Fd-3m", "property": "relaxed structure and ground state", "method": {"name": "r²SCAN+D3", "program": "dft", "in_general": "The crystal is relaxed with density functional theory in a plane-wave PAW code, using r²SCAN+D3, with spin. That is r²SCAN, a meta-GGA functional, with the D3(BJ) correction for dispersion forces. DFT starts from a learned potential's guess (PET-MAD or PET-OMat) where that lies near the starting structure, and from the starting structure too where the guess goes far. A few collinear magnetic orders are tried wherever a moment survives, and the relaxation keeps the starting symmetry unless such an order lowers it. All this is at 0 K, for perfectly ordered crystals, without zero-point energy, spin–orbit coupling or a Hubbard U. D3 adds an attraction between pairs of atoms, whose strength goes by their elements and their numbers of neighbours. It is used with Becke–Johnson damping and without its three-body term. D4 has one, but its pair terms differ too, since they depend on charges and have other fitted numbers. In the binding between layers, chains or molecules, that difference outweighed the triples in about half of 38 crystals that we compared. For some elements the pairs' strength can change abruptly with the number of neighbours, which put steps of up to 75 meV per atom in the energies of their measured crystals as we scaled the cells. Such steps turned up with Cr, Mn, Fe, Co, Ni, Ge, Mo, Tc, Ru, Pd, In, Sn, W, Re, Tl and Pb, though seldom with some of them."}, "notes": ["Formation energy: 0.000 eV per atom, from grey Sn (space group Fd-3m).", "Grey tin, the reference for Sn, really lies about 0.02 eV per atom below white tin, the metal (Mehl et al., arXiv:2010.07168), and r²SCAN makes that 0.13. So a metal's formation energy can be about 0.1 eV too high for each Sn atom, as our fit to measured intermetallics also finds, with a wide scatter. That changes its energy above competing phases only as far as elemental Sn is one of those competing phases.", "The dispersion term of r²SCAN+D3 can change abruptly with an atom's number of neighbours. As we scaled measured crystals' cells, this put steps of up to 6 meV per atom in the energies of some with Sn. We didn't check this crystal or its elements' references for such a step. One could make its cell and energy wrong."], "values": {"volume_Å3_per_atom": 34.89, "density_g_per_cm3": 5.65, "formation_energy_eV_per_atom": 0.0, "band_gap_eV": 0.0, "magnetic_order": "none"}, "structure": {"origin_choice": 2, "cell": {"a": 6.535}, "sites": [["Sn", "8a", 0.125, 0.125, 0.125]], "relaxed_in": "r²SCAN+D3", "starting_structure": "a measured one from the Crystallography Open Database", "before_relaxation": {"space_group": "Fd-3m", "origin_choice": 2, "cell": {"a": 6.491}, "sites": [["Sn", "8a", 0.125, 0.125, 0.125]]}}, "measured": ["Measured at an unlisted temperature: a = 6.491 Å (Wyckoff, Crystal Structures, volume 1, 1963; COD 9008568). The relaxed volume is 2.0% larger."], "notes_on_the_results": {"notes": ["Relaxed Sn: space group Fd-3m, 2 atoms in the primitive cell, 34.89 Å³ per atom, 5.65 g/cm³", "Neighbours: Sn has 4 Sn at 2.83 Å [tetrahedron].", "Magnetism: no moments survive from a start with parallel spins.", "Band gap (r²SCAN+D3): none, or under 0.05 eV, as the valence and conduction bands touch or nearly do. The density of states at the Fermi level, averaged over about 0.1 eV, is under 0.02 per eV per atom."]}, "run_times": {"this_calculation": ["r²SCAN+D3 single point (2 atoms, 5×5×5 k-mesh, spin-polarised): 4 s on 4 vCPUs (Intel Xeon).", "r²SCAN+D3 relaxation, 2 runs (2 atoms): 10 s (11×11×11 k-mesh, 5 steps) and 11 s (15×15×15 k-mesh, 2 steps) on 4 vCPUs (Intel Xeon).", "r²SCAN+D3 single point with band energies, 4 runs (2 atoms, 9×9×9 k-mesh): from 2 s (bands at 11 k-points) to 6 s (bands at 332 k-points) on 4 vCPUs (Intel Xeon), summing to 15 s.", "s-dftd3, D3 dispersion energies at several volumes (2 atoms): 1 s on 4 vCPUs (AMD EPYC).", "Together these used 2.7 vCPU-minutes."]}}